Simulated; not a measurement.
{"formula": "BiInTe", "space_group": "Pnma", "property": "relaxed structure and formation energy", "method": {"name": "r²SCAN+rVV10", "program": "our DFT code", "known_error": "On compounds with a large volume per atom in our tests, it missed measured formation enthalpies by 0.06 eV per atom and volumes by 1.7% on average. Its competing phases and elements may have used any of our builds. Put on one zero, their energies agreed within 0.13 meV per atom in nine of ten, but about one magnetic run in fifty ended in another state."}, "notes": ["A learned potential took the relaxation's first steps, and DFT finished it. No distortion of lower symmetry was looked for, except any that an order of spins or orbitals brings, so the crystal may be unstable against one.", "The values with spin–orbit coupling rest on a further run, with no atom moved. All the others leave it out. In our tests on six compounds, our DFT code and VASP differed by 0.01 eV per atom on average in the coupling's effect on the formation energy.", "The hull is built from a list of measured and predicted phases of these elements, in the same method. Most of those were relaxed by a learned potential and then loosely by DFT, which in a few left the potential's cell as it was.", "Without spin–orbit coupling, which lowers free atoms of Tl, Pb, Bi and Po, the cohesive energy is too high.", "The formation energy is relative to rhombohedral Bi, fcc In and trigonal Te.", "Our list of phases has no other structure of this formula, so none was compared.", "Its two gaps alone don't show whether spin–orbit coupling has inverted the bands.", "Without spin–orbit coupling, the gap in r²SCAN+rVV10 of a compound of Pb, Bi or Po can be far wider than the real one, as it is in PbTe and Bi₂Te₃.", "With spin–orbit coupling a gap in r²SCAN+rVV10 is usually too narrow, unless the bands are inverted, so it needn't be nearer the real one than the gap without."], "structure": {"cell": {"a": 17.417, "b": 4.414, "c": 5.393}, "sites": [["Bi", "4c", 0.0322, 0.25, 0.1655], ["In", "4c", 0.1699, 0.25, 0.8651], ["Te", "4c", 0.3261, 0.25, 0.0216]], "relaxed_in": "r²SCAN+rVV10", "before_relaxation": {"source": "a calculated one from the Open Quantum Materials Database", "space_group": "Pnma", "cell": {"a": 17.339, "b": 4.444, "c": 5.666}, "sites": [["Bi", "4c", 0.0344, 0.25, 0.1554], ["In", "4c", 0.1703, 0.25, 0.8486], ["Te", "4c", 0.3278, 0.25, 0.0163]]}}, "values": {"formation_energy_eV_per_atom": -0.305, "energy_above_hull_meV_per_atom": 0, "cohesive_energy_eV_per_atom": 2.87, "band_gap_eV": 0.76, "gap_is_direct": false, "least_direct_gap_eV": 0.79, "density_g_per_cm3": 7.23, "volume_Å3_per_atom": 34.55, "magnetic_order": "none", "formation_energy_with_spin_orbit_eV_per_atom": -0.29, "band_gap_with_spin_orbit_eV": 0.27, "least_direct_gap_with_spin_orbit_eV": 0.29, "dimensions_of_bonding": 3, "is_polar": false, "nearest_neighbours_Å": {"In–Te": 2.85, "Bi–In": 2.89}, "neighbours": {"Bi": "1 In at 2.89 Å and 2 Bi at 3.05 Å", "In": "3 Te (1 at 2.85 and 2 at 2.88 Å) and 1 Bi at 2.89 Å [InTe₃Bi tetrahedron, angles 100 to 129°]", "Te": "3 In (1 at 2.85 and 2 at 2.88 Å) [TeIn₃ trigonal pyramid]"}, "lowest_mixture_of_other_formulas": [{"formula": "InTe", "space_group": "R3m", "share_of_atoms": 0.667, "formation_energy_eV_per_atom": -0.439, "structure_is_by_analogy": true}, {"formula": "Bi", "share_of_atoms": 0.333}], "energy_above_that_mixture_meV_per_atom": -13}, "notes_on_the_results": {"notes": ["Through its 3 Te, In shares corners with 6 In (In–Te–In 100 to 102°). That count leaves out Bi.", "The relaxed crystal is itself among the listed phases, one from OQMD.", "No moments survive from a start with parallel spins.", "The band gap is indirect, from a point near k = (0, 0, 0.17) to Γ. At their nearest, the two edges' k-points lie 0.19 Å⁻¹ apart. The least direct gap lies at Γ. Here k is in the reciprocal axes of the conventional cell."]}, "run_times": {"relaxation_and_ground_state": ["The learned potential PET-MAD, first guess at the structure, which DFT may not use (12 atoms): 13 s on 4 vCPUs (Intel Xeon).", "Our DFT code, r²SCAN+rVV10 single point, 3 runs (12 atoms): from 11 s (32 k-points) to 21 s (112 k-points) on 4 vCPUs (AMD EPYC), summing to 48 s.", "Our DFT code, r²SCAN+rVV10 relaxation (12 atoms, 40 k-points, 9 steps): 17 s on 16 vCPUs (AMD EPYC).", "Our DFT code, r²SCAN+rVV10 single point with band energies, 2 runs (12 atoms, 60 k-points): 8 s (bands at 18 k-points) and 16 s (bands at 84 k-points) on 16 vCPUs (AMD EPYC).", "Our DFT code, r²SCAN+rVV10+SOC single point with band energies, 2 runs (12 atoms, 32 k-points): 18 s (with a search for the band edges over many further k-points) and 22 s (bands at 13 k-points) on 16 vCPUs (AMD EPYC).", "Together these used 26 vCPU-minutes."]}}